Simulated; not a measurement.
{"formula": "Mg2GeO4", "space_group": "Fddd", "property": "Bader charges", "method": {"name": "r²SCAN, with Bader's analysis of the density", "program": "our DFT code", "known_error": "In our tests on over 100 crystals, our DFT code's and VASP's mean charges of an element differed by 0.01 e in the median, and by about 0.3 e at most, in perchlorates, where our DFT code's match a calculation with all the electrons."}, "notes": ["A Bader charge is not an oxidation state: in a salt it's usually smaller, and in an alloy it also counts how the atoms share the space.", "Our own script averages the atoms' charges, and gives any maximum of the density on a bond between two like atoms of a non-metal or metalloid to those atoms.", "The remaining notes are on the crystal's structure and ground state.", "The gap in r²SCAN is typically 20 to 30% too narrow, by our tests."], "structure": {"origin_choice": 2, "cell": {"a": 5.995, "b": 9.602, "c": 10.804}, "sites": [["Mg", "16f", 0.125, 0.4314, 0.125], ["Ge", "8a", 0.125, 0.125, 0.125], ["O", "32h", 0.0343, 0.2529, 0.4572]], "relaxed_in": "r²SCAN", "starting_structure": "a calculated one from the Alexandria database"}, "values": {"mean_charges_e": {"Mg": 1.77, "Ge": 2.4, "O": -1.48}, "mean_basin_volumes_Å3": {"Mg": 5.1, "Ge": 7.6, "O": 15.0}}, "ground_state": {"method": "r²SCAN", "program": "our DFT code", "energy_above_hull_meV_per_atom": 127, "magnetic_order": "none"}, "notes_on_the_results": {"notes": ["The remaining notes are on the crystal's structure and ground state.", "The crystal lies 127 meV per atom above another structure of this formula, a measured one (COD 9010486) in space group Fd-3m."]}, "run_times": {"this_property": ["Our DFT code, r²SCAN single point with Bader charges (14 atoms, 240 k-points): 15 s on 4 vCPUs (AMD EPYC)."]}}